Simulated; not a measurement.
{"formula": "Mg3Pd2Hg3", "space_group": "P-62m", "property": "orbital make-up of the electronic states", "method": {"name": "r²SCAN, with Löwdin's projections of the states", "program": "our DFT code", "known_error": "In our tests on 61 crystals, our DFT code and VASP agreed within 0.05 eV on a centre and 1 point on a share nine times in ten, but another choice of orbitals often changes a share by 10 to 60% of itself, and typically moves a centre by 0.1 eV, or by 0.3 for an early metal's d and 0.7 for a metal's p."}, "notes": ["Our DFT code projects the states on free atoms' orbitals, made orthogonal by Löwdin's method, and our own script averages over energy, so counts and shares are approximate.", "A shell's centre is the mean energy of the middle 80% of its filled states, over all its element's atoms, and its marks are the means around their 10% and 90% points. Its count includes its share of the bonds, so a formally empty shell has one too.", "Energies are from the Fermi level, and states are counted down to −12 eV, or −17 for Hg 5d. A shell may have gaps between its marks, so its centre is a mean and needn't be a level. Weight in a distant band can pull a mark far out, and the centre too.", "Densities of states are of both spins, and are converged to about 5%, except beside narrow peaks and in dips. Those at the Fermi level are averaged over about 0.1 eV, so beside a steep edge they take in its tail.", "These states are calculated without spin–orbit coupling, which would split Hg 5d."], "caution": "Some of these results are doubtful; see the notes after them.", "structure": {"cell": {"a": 7.341, "c": 3.212}, "sites": [["Mg", "3f", 0.4142, 0, 0], ["Pd", "2d", "1/3", "2/3", 0.5], ["Hg", "3g", 0.7636, 0, 0.5]], "relaxed_in": "r²SCAN", "starting_structure": "a calculated one from the Alexandria database"}, "values": {"filled_shells": {"Pd 4d": {"electrons_per_atom": 9.7, "centre_eV": -3.16, "lower_mark_eV": -4.2, "upper_mark_eV": -2.2}, "Hg 5d": {"electrons_per_atom": 9.9, "centre_eV": -7.87, "lower_mark_eV": -8.5, "upper_mark_eV": -7.1}}, "states_at_the_fermi_level_per_eV_per_atom": 0.24, "mean_states_per_eV_per_atom_in_ranges_from_the_fermi_level": {"−1.5 to 0 eV": 0.3, "−0.3 to 0 eV": 0.24, "0 to 0.3 eV": 0.28, "0 to 1.5 eV": 0.3}, "shares_at_the_fermi_level_percent": {"Pd 4d": 11, "Hg 5d": 1, "the rest": 88}, "states_at_the_fermi_level_per_eV_per_atom_of_its_element": {"Pd 4d": 0.1, "Hg 5d": 0.008}}, "ground_state": {"method": "r²SCAN", "program": "our DFT code", "energy_above_hull_meV_per_atom": 0, "magnetic_order": "none"}, "notes_on_the_results": {"notes": ["Within 1.5 eV of the Fermi level the density of states, per eV and atom and averaged over about 0.1 eV, is highest (0.38) at −0.65 eV. Within 1.5 eV of the Fermi level it is lowest (0.23) at −0.10 eV.", "The rest of the states lies in shells that aren't named, such as most elements' outer s, or in no orbital, as between the atoms. At the Fermi level it is so large that the named shells are a poor description. Most metals' empty p shells aren't projected on, so their neighbours' counts and shares take in part of that weight."]}, "run_times": {"this_property": ["Our DFT code, r²SCAN single point with density of states (8 atoms, 396 k-points, 2,420-point k-mesh for the density of states): 1.7 min on 4 vCPUs (Intel Xeon)."]}}